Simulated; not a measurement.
{"property": "XPS core-level shifts at a defect", "host": "β-Ga₂O₃", "formula": "Ga2O3", "space_group": "C2/m", "defect": "N on a site of O next to an interstitial Ga", "symbol": "N_O–Ga_i(0)", "charge": 0, "series": ["Core-level shifts of N in β-Ga₂O₃", "Core-level shifts of the host's atoms around a guest on a site of O next to an interstitial Ga in β-Ga₂O₃"], "method": "Every value is calculated by DFT, and not measured, in the plane-wave PAW program VASP 6.6.1. The cell has 170 sites, on a lattice from r²SCAN in our DFT code, with one mean-value k-point, a cutoff of 410 eV, a finer grid for the density than usual and the PAW files Ga_d_GW, N and O. The start is the lowest state of this charge in an earlier search of many sites, shapes and spins, in r²SCAN and HSE06. Its relaxation is in the meta-GGA r²SCAN, as a closed shell. That state's bonds, charges and core levels are used to choose at most three atoms, within 5.5 Å of the defect. On that structure, r²SCAN, the screened hybrid HSE06 and the GGA PBEsol give each one's binding energy as the difference of two total energies (ΔSCF), without and with a whole core hole. Its electron leaves the cell, the valence electrons relax, and the atoms and the other core electrons are held. The hole has no spin, and there is no spin–orbit coupling. Such an energy holds a constant of the PAW file, so only its shift is given, from a reference in the same supercell. Our own code aligns each cell with the perfect one by its far atoms' core levels, and takes out the potential of a charged defect's images, as Kumagai and Oba's point charges (Phys. Rev. B 89, 195205) in the crystal's calculated static permittivity. Bader charges are from critic2, with the smooth valence density summed in the whole density's basins, so they can differ from all-electron ones. The warm-ups start from neutral atoms' density, which in a charged cell draws a harmless warning from VASP's mixer (BRMIX).", "definitions": "A positive shift is to a higher binding energy. It's that between two peaks of one sample, with one Fermi level, in the limit of few defects. A defect that moves the Fermi level also moves all the peaks together, which isn't counted. A charged defect's own potential is counted, with no screening by free carriers or by a nearby defect of the other sign. The initial-state part is from the Kohn–Sham core level in the ground state, and the screening part is the rest, which is negative where the electrons screen the hole better than at the reference. The final state is the one that an SCF with a closed shell reached, and there are no satellites, widths or intensities. Few atoms lie beside a dilute defect, so a shift doesn't show that its peak could be seen. A small v is a vacancy.", "lab_check": "This method missed its lab check, whose mark was a mean miss of 25%. On 36 shifts of a host's atom with one or two known bonds changed, r²SCAN's mean miss was 0.63 eV, or 56% of the measured shifts' mean size (59% in HSE06 and 52% in PBEsol). Of the 34 that were measured at 0.3 eV or more, it gave 33 the right sign and 1 almost no shift, but it gave the smaller shift of Si–H in silicon the wrong sign. All are lines of O, C, Si, Ge or As, so no metal's line was checked, and none was measured at a lone defect in a bulk crystal. They are of the same bond at a surface, at an interface or in a film, where its strain, screening and charge differ. Our shift was too large in 13 of the 14 where our defect was charged (mostly O–H), and too small in 15 of the 22 where it was neutral. On 6 shifts between two forms of a guest, mostly in heavily doped or implanted samples, r²SCAN's mean miss was 2.55 eV (89%), with every sign right. Most of that miss is from two shifts in SiO₂ between forms of opposite charge, which it made about 2.5 times too large.", "known_error": "In our tests in r²SCAN, a cell about twice as large moved 35 shifts at 16 charged defects by a mean 0.02 eV (1.5% of their mean size) and at most 0.08, and 12 shifts at 6 neutral ones by a mean 0.04 eV (6%) and at most 0.15, at a deep defect in silicon. A cutoff of 600 eV with harder PAW files for the light elements moved 20 shifts by a mean 0.01 eV (0.7%). Like atoms' core levels in the perfect cells differ by up to 0.04 eV, and mostly by under 0.01, so a shift of under 0.1 eV means little. Searching 61 defects again, with three times the random moves, found a lower state at 7 of their 183 stable charges (4%).", "lines": [{"line": "N 1s", "atom": "N1", "which": "the defect's own N", "neighbours_in_r²SCAN": "4 Ga at 1.88 to 1.98 Å", "Bader_charge_in_r²SCAN_e": -1.61, "against": "the line of N_O(-1) in the same crystal", "shift_eV": {"r²SCAN": 1.17, "HSE06": 1.19, "PBEsol": 1.1}, "agreement_between_methods": "The three methods agree on the sign. They span 0.09 eV, or 8% of their mean size.", "parts_in_r²SCAN_eV": {"initial_state": 1.15, "screening": 0.02}, "alignment_and_images_included_in_r²SCAN_eV": 0.4, "reference_sites_in_r²SCAN": [{"neighbours": "4 Ga at 1.85 to 1.97 Å", "Bader_charge_e": -1.59}]}, {"line": "Ga 2p", "atom": "Ga2", "which": "part of the defect itself, on no site of Ga's own or sharing one", "neighbours_in_r²SCAN": "3 O at 1.88 to 2.15 Å, 1 N at 1.93 Å and 1 Ga at 2.23 Å", "Bader_charge_in_r²SCAN_e": 1.25, "against": "the mean line of Ga's sites in the perfect crystal", "shift_eV": {"r²SCAN": -0.91, "HSE06": -1.0, "PBEsol": -0.78}, "agreement_between_methods": "The three methods agree on the sign. They span 0.22 eV, or 25% of their mean size.", "parts_in_r²SCAN_eV": {"initial_state": -0.17, "screening": -0.74}, "alignment_and_images_included_in_r²SCAN_eV": 0.1, "reference_sites_in_r²SCAN": [{"share": 0.5, "neighbours": "4 O at 1.84 to 1.87 Å", "Bader_charge_e": 1.91, "shift_from_the_mean_eV": 0.04}, {"share": 0.5, "neighbours": "6 O at 1.94 to 2.08 Å", "Bader_charge_e": 2.0, "shift_from_the_mean_eV": -0.04}]}, {"line": "O 1s", "atom": "O3", "which": "of the O at and around the defect, the one with the largest initial-state shift, which is on or near a site of its own, 1.9 Å from the nearest part of the defect", "neighbours_in_r²SCAN": "3 Ga at 1.81 to 1.88 Å", "Bader_charge_in_r²SCAN_e": -1.32, "against": "the line of O on the same kind of site in the perfect crystal", "shift_eV": {"r²SCAN": -0.55, "HSE06": -0.59, "PBEsol": -0.46}, "shift_from_the_mean_line_of_all_its_sites_eV": {"r²SCAN": -0.43, "HSE06": -0.46, "PBEsol": -0.35}, "agreement_between_methods": "The three methods agree on the sign. They span 0.13 eV, or 24% of their mean size.", "parts_in_r²SCAN_eV": {"initial_state": -0.46, "screening": -0.09}, "alignment_and_images_included_in_r²SCAN_eV": 0.1, "reference_sites_in_r²SCAN": [{"share": 0.33, "neighbours": "4 Ga at 1.87 to 2.08 Å", "Bader_charge_e": -1.31, "shift_from_the_mean_eV": 0.1}, {"is_this_atom's": true, "share": 0.33, "neighbours": "3 Ga at 1.84 to 1.94 Å", "Bader_charge_e": -1.3, "shift_from_the_mean_eV": 0.12}, {"share": 0.33, "neighbours": "3 Ga at 1.84 to 1.94 Å", "Bader_charge_e": -1.3, "shift_from_the_mean_eV": -0.22}]}], "structure_in_r²SCAN": {"shape": "One N lies on a 3-fold site of O, with 4 Ga at 1.88 to 1.98 Å. One Ga lies between the sites, with 3 O at 1.88 to 2.15 Å, 1 N at 1.93 Å and 1 Ga at 2.23 Å. Those two atoms are 1.93 Å apart. Of the host's other atoms, these have drawn apart: O–Ga from 2.08 to 2.93 Å, O–Ga from 2.08 to 2.92 Å and O–Ga from 1.94 to 3.04 Å. The site of O that holds N is of kind 2 of 3, which has 3 Ga at 1.84 to 1.94 Å in the perfect crystal.", "largest_force_eV_per_Å": 0.03, "triplet_above_the_closed_shell_at_this_structure_and_k_point_eV": 1.67, "nearest_and_most_shifted_atoms": {"columns": "atom, x, y and z (Å from the defect's middle), Bader charge (e), and initial-state shift (eV; Ga 2p, N 1s and O 1s) from its own site in the perfect crystal, or for one of the defect's own atoms from its reference", "rows": ["N1 -0.619 0.001 0.738 -1.61 +1.15", "Ga2 0.619 -0.001 -0.738 +1.25 -0.17", "O3 -0.671 0.000 -2.108 -1.32 -0.46", "Ga4 0.145 1.611 1.350 +1.82 -0.17", "Ga5 0.148 -1.606 1.357 +1.82 -0.16", "Ga6 -2.591 0.004 0.568 +1.94 +0.00", "O7 1.521 1.782 0.040 -1.31 -0.30", "O8 1.527 -1.780 0.050 -1.31 -0.31", "Ga9 2.369 -0.001 -2.115 +1.33 -0.04", "O10 -2.580 -1.586 -0.787 -1.30 -0.11", "O11 -2.588 1.602 -0.805 -1.30 -0.10", "O12 -3.013 -1.505 1.754 -1.30 -0.05", "O13 -3.017 1.517 1.736 -1.30 -0.05", "Ga14 -1.439 1.629 -2.249 +1.91 -0.08", "Ga15 -1.447 -1.630 -2.244 +1.92 -0.08", "O16 0.727 1.540 3.059 -1.29 +0.00", "O17 2.299 -1.735 -2.863 -1.29 +0.17", "O18 2.295 1.734 -2.867 -1.29 +0.17", "O19 0.609 0.002 -4.685 -1.29 +0.32", "O20 4.463 0.006 -3.840 -1.31 +0.31"]}, "references": {"N_O(-1)": "One N lies on a 4-fold site of O, with 4 Ga at 1.85 to 1.97 Å. The site of O that holds N is of kind 1 of 3, which has 4 Ga at 1.87 to 2.07 Å in the perfect crystal."}, "primitive_cell_Å": ["0.0000 3.0398 0.0000", "-1.3888 0.0000 5.6410", "6.1283 -1.5199 0.0022"], "supercell_matrix": [[-2, -2, -1], [-4, 1, 0], [1, -1, -2]], "nearest_image_Å": 12.6}, "run_times": ["r²SCAN relaxation in VASP, with core levels and a triplet's single point, 2 runs (170 to 171 atoms): 1,278 to 1,426 s each on 16 vCPUs (AMD EPYC).", "r²SCAN relaxation of the perfect cell in VASP, with core levels (170 atoms): 1,010 s on 16 vCPUs (AMD EPYC).", "r²SCAN single point in VASP, and its Bader charges in critic2, 3 runs (170 to 171 atoms): 411 to 614 s each on 16 vCPUs (AMD EPYC).", "r²SCAN single points without a core hole and with each, in VASP, from a semilocal warm-up, 4 runs (170 to 171 atoms): 1,488 to 2,180 s each on 16 vCPUs (AMD EPYC).", "HSE06 single point without a core hole, in VASP, from a semilocal warm-up, 3 runs (170 to 171 atoms): 2,408 to 3,638 s each on 16 vCPUs (AMD EPYC, Intel Xeon).", "HSE06 single point with a core hole, in VASP, from a semilocal warm-up, 9 runs (170 to 171 atoms): 2,048 to 3,396 s each on 16 vCPUs (AMD EPYC, Intel Xeon).", "PBEsol single points without a core hole and with each, in VASP, from a semilocal warm-up, 4 runs (170 to 171 atoms): 427 to 1,398 s each on 16 vCPUs (AMD EPYC, Intel Xeon).", "PBEsol single point without a core hole, in VASP, from a semilocal warm-up (170 atoms): 371 s on 16 vCPUs (AMD EPYC)."]}